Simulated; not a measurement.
{"formula": "AgAuTe4", "space_group": "P2/c", "property": "relaxed structure and ground state", "method": {"name": "RPBE", "program": "dft", "in_general": "The crystal is relaxed with density functional theory in a plane-wave PAW code, using RPBE, a GGA functional, with spin. DFT starts from a learned potential's guess (PET-MAD or PET-OMat) where that lies near the starting structure, and from the starting structure too where the guess goes far. A few collinear magnetic orders are tried wherever a moment survives, and the relaxation keeps the starting symmetry unless such an order lowers it. All this is at 0 K, for perfectly ordered crystals, without zero-point energy, spin–orbit coupling, a Hubbard U or long-range dispersion forces."}, "structure": {"cell": {"a": 9.192, "b": 4.858, "c": 10.348, "beta": 123.61}, "sites": [["Ag", "2e", 0, 0.023, 0.25], ["Au", "2b", 0.5, 0.5, 0], ["Te", "4g", 0.207, 0.4525, 0.2083], ["Te", "4g", 0.3042, 0.1264, 0.0408]], "relaxed_in": "RPBE", "starting_structure": "a measured one from the Crystallography Open Database", "before_relaxation": {"space_group": "P2/c", "cell": {"a": 8.864, "b": 4.478, "c": 10.178, "beta": 124.44}, "sites": [["Ag", "2e", 0, 0.0182, 0.25], ["Au", "2b", 0.5, 0.5, 0], ["Te", "4g", 0.2014, 0.4722, 0.2011], ["Te", "4g", 0.3089, 0.0955, 0.0455]]}}, "values": {"volume_Å3_per_atom": 32.07, "density_g_per_cm3": 7.04, "formation_energy_eV_per_atom": -0.067, "band_gap_eV": 0.0, "magnetic_order": "none"}, "measured": ["Measured at an unlisted temperature: a = 8.864 Å, b = 4.478 Å, c = 10.178 Å and β = 124.44° (TMPM. Tschermaks Mineralogische und Petrographische Mitteilungen 33, 203, 1984; COD 1509207). The relaxed volume is 15.5% larger. In the measured cell, the relaxed fractional coordinates put every atom within 0.15 Å of its measured place."], "notes_on_the_results": {"notes": ["Relaxed AgAuTe₄: space group P2/c, 12 atoms in the primitive cell, 32.07 Å³ per atom, 7.04 g/cm³", "Neighbours: Ag has 6 Te (2 at 2.84, 2 at 3.01 and 2 at 3.52 Å) [AgTe₆ octahedron, uneven bonds, angles 69 to 111°]. Au has 4 Te (2 at 2.72 and 2 at 2.75 Å) [AuTe₄ square, angles 84 to 96°]. Te1 has 1 Au at 2.72 Å, 1 Te at 2.83 Å and 2 Ag at 3.01 and 3.52 Å. Te2 has 1 Au at 2.75 Å, 1 Te at 2.83 Å and 1 Ag at 2.84 Å.", "Formation energy: −0.067 eV per atom, from fcc Ag (space group Fm-3m), fcc Au (space group Fm-3m) and trigonal Te (space group P3_121).", "Magnetism: no moments. No lower state came from starting with parallel spins.", "Band gap (RPBE): none, as the valence and conduction bands overlap, by at least 0.09 eV. The density of states at the Fermi level, averaged over about 0.1 eV, is 0.03 per eV per atom."]}, "run_times": {"this_calculation": ["RPBE single point, 3 runs (12 atoms): from 7 s (105 k-points, light settings) to 15 s (128 k-points) on 4 vCPUs (AMD EPYC), summing to 32 s.", "RPBE single point, 3 runs (12 atoms): from 19 s to 27 s (both of those: 105 k-points, spin-polarised, light settings) on 16 vCPUs (Intel Xeon), summing to 73 s.", "RPBE relaxation (12 atoms, 112 k-points, 9 steps): 19 s on 16 vCPUs (AMD EPYC).", "RPBE single point with band energies (12 atoms, 120 k-points, bands at 200 k-points): 23 s on 16 vCPUs (AMD EPYC).", "RPBE single point with band energies, 2 runs (12 atoms, 120 k-points): 12 s (bands at 11 k-points) and 13 s (bands at 16 k-points) on 4 vCPUs (AMD EPYC).", "Together these used 34 vCPU-minutes."]}}